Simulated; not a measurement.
{"formula": "BaMg4Pd2", "space_group": "P4_2/mnm", "property": "Bader charges", "method": {"name": "r²SCAN, with Bader's analysis of the density", "program": "our DFT code", "known_error": "In our tests on over 100 crystals, our DFT code's and VASP's mean charges of an element differed by 0.01 e in the median, and by about 0.3 e at most, in perchlorates, where our DFT code's match a calculation with all the electrons."}, "notes": ["A Bader charge is not an oxidation state: in a salt it's usually smaller, and in an alloy it also counts how the atoms share the space.", "Our own script averages the atoms' charges, and gives any maximum of the density on a bond between two like atoms of a non-metal or metalloid to those atoms.", "Electrons between the atoms, as in an electride, count as an atom's unless the density has a maximum there."], "structure": {"cell": {"a": 8.462, "c": 4.458}, "sites": [["Ba", "2a", 0, 0, 0], ["Mg", "8i", 0.1589, 0.5896, 0], ["Pd", "4f", 0.2716, 0.2716, 0]], "relaxed_in": "r²SCAN", "starting_structure": "a calculated one from the Alexandria database"}, "values": {"mean_charges_e": {"Ba": 1.17, "Mg": 1.27, "Pd": -3.13}, "mean_basin_volumes_Å3": {"Ba": 27.7, "Mg": 9.5, "Pd": 46.9}}, "ground_state": {"method": "r²SCAN", "program": "our DFT code", "energy_above_hull_meV_per_atom": 10, "magnetic_order": "none"}, "run_times": {"this_property": ["Our DFT code, r²SCAN single point with Bader charges (14 atoms, 300 k-points): 44 s on 4 vCPUs (AMD EPYC)."]}}